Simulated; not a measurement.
{"reaction": "BiH2(SMe) → BiH2 + SMe", "what": "Loss of SMe from dihydrido(methanethiolato)bismuth as a radical, in the gas", "ligands": {"SMe": "methanethiolato"}, "about": "Each species is calculated as one uncharged molecule in vacuum, in its lowest form found, whatever its form in a real solid, liquid or vapour. Molecules are chosen to fill series, and some have never been made.", "series": ["Loss of SMe from MH2(SMe) as a radical, in the gas", "Loss of X from BiH2X as a radical, in the gas", "Loss of SMe from Bi(SMe)Z2 as a radical, in the gas"], "method": {"program": "The DFT code, in Gaussian basis sets, with all electrons and scalar relativity (X2C).", "structures": "Shapes, conformers and spins were searched with the learned potential OrbMol-v2. The lowest few of each spin were then relaxed in PBE0-D3(BJ), which also gave the harmonic vibrations. That used x2c-TZVPPall on C and H, and the energies' basis on other atoms.", "energies": "Single points on those structures, each with a search for lower electronic states, in x2c-TZVPPall (quadruple zeta from K on) with added diffuse functions, and with no counterpoise correction. Open shells are unrestricted, and so is a singlet where that lowers it. Each species has the spin that is lowest in ωB97M-V, which is the main method. ωB97M(2) is a double hybrid.", "CCSD(T)": "On restricted Hartree–Fock orbitals, in x2c-TZVPPall, plus MP2's change on going to x2c-QZVPPall with added diffuse functions. Hf to Hg instead have cc-pwCVTZ-PP and cc-pwCVQZ-PP, with core potentials. The valence is correlated, with any shells just under it, and the rest is frozen. It isn't extrapolated to a complete basis.", "thermal_terms": "An ideal gas at 1 bar, of rigid rotors with PBE0-D3(BJ)'s unscaled harmonic vibrations. The entropy of modes under about 100 cm⁻¹ is damped by Grimme's formula. Only one conformer counts, so entropies and free energies of floppy molecules are rough. All the methods share these terms, and the spin–orbit shift.", "charges_and_bond_orders": "Intrinsic charges and spin populations come from the DFT code's own form of intrinsic atomic orbitals, and bond orders are Wiberg–Mayer indices in similar orbitals.", "spin_orbit_coupling": "Its shift is that of self-consistent two-component PBE0, in a triple-zeta basis with spin–orbit core potentials on heavy atoms. A light degenerate radical has its first-order lowering instead, and a free F, Cl or Br atom has its hydride's shift plus that lowering (an atom's from the DFT code's built-in PBE atom)."}, "check_against_measurements": "This reaction counts as unchecked, as the check had too few cases like it. On 36 measured main-group bond enthalpies (nearly all to H, halogens or alkyls, and none of them to Ga or In), ωB97M-V is off by a mean of 10 kJ/mol (3.1%), and passes the marks that were set beforehand.", "check_of_the_search": "Of 139 random reactions that were searched again, with 2.5 times the effort and other random starts, 0 of 263 species and 2 of 32 saddles came out over 4 kJ/mol lower. The largest fall in a barrier was 41 kJ/mol (13%). The reaction enthalpies moved by a mean of 0.1 kJ/mol (0.04%). That leaves out 1 whose repeat hadn't ended.", "products_less_reactants": {"enthalpy_at_298_K_kJ_per_mol": {"ωB97M-V": 203.7, "PBE0-D3(BJ)": 208.1, "r²SCAN-D4": 201.0, "ωB97M(2)": 208.5, "CCSD(T)": 205.4}, "agreement": "The 5 values agree on its sign. They span 8 kJ/mol, or 4% of ωB97M-V's.", "its_parts_kJ_per_mol": {"ωB97M-V electronic energy": 225.0, "spin–orbit shift": -10.1, "PBE0-D3(BJ) zero-point energy": -15.2, "heating to 298 K": 4.0}, "PBE0-D3(BJ)_entropy_at_298_K_J_per_mol_K": 153, "ωB97M-V_Gibbs_energy_at_1_bar_kJ_per_mol": {"298 K": 158, "500 K": 127, "700 K": 97}, "D3(BJ)_dispersion's_part_of_PBE0's_value_kJ_per_mol": 9.2}, "the_broken_bond_in_PBE0-D3(BJ)": {"ligand": "SMe", "distances_Å": {"Bi–S": 2.504}, "bond_order": 0.96, "relaxed_force_constant_N_per_m": 167, "ligand's_intrinsic_charge_e": -0.23, "ligand's_Bader_charge_e": -0.36, "electronic_energy_to_part_the_unrelaxed_fragments_kJ_per_mol": 230, "their_relaxation_afterwards_kJ_per_mol": {"the rest": 0, "the ligand": -1}}, "ceilings_on_the_rate": {"method": "A rough ceiling, as no path was searched: the equilibrium constant, times the rate at which the two products would rejoin if every collision of hard spheres 5 Å across did so, and at most kT/h. A barrier to rejoining, a change of spin or the need to line up makes the real rate lower, perhaps by powers of ten. It's the forward rate alone, in the high-pressure limit, so a small molecule at a reactor's pressure can be far slower, and a surface far faster. The rates aren't checked against measurements, and an error of 10 kJ/mol changes one 8-fold at 300 °C. The methods share their entropies, whose error can be tenfold too, and isn't in the spread.", "200 °C": {"log10_of_the_rate_per_s": {"ωB97M-V": -4.7, "PBE0-D3(BJ)": -5.2, "r²SCAN-D4": -4.4, "ωB97M(2)": -5.2, "CCSD(T)": -4.9}, "spread_across_methods_in_powers_of_ten": 0.8, "in_ωB97M-V": {"set_by": "the products' parting", "ΔH_kJ_per_mol": 203, "log10_of_the_prefactor_of_exp(−ΔH/RT)_per_s": 17.7}}, "300 °C": {"log10_of_the_rate_per_s": {"ωB97M-V": -0.8, "PBE0-D3(BJ)": -1.2, "r²SCAN-D4": -0.6, "ωB97M(2)": -1.3, "CCSD(T)": -1.0}, "spread_across_methods_in_powers_of_ten": 0.7, "in_ωB97M-V": {"set_by": "the products' parting", "ΔH_kJ_per_mol": 202, "log10_of_the_prefactor_of_exp(−ΔH/RT)_per_s": 17.6}}, "400 °C": {"log10_of_the_rate_per_s": {"ωB97M-V": 1.9, "PBE0-D3(BJ)": 1.6, "r²SCAN-D4": 2.1, "ωB97M(2)": 1.5, "CCSD(T)": 1.8}, "spread_across_methods_in_powers_of_ten": 0.6, "in_ωB97M-V": {"set_by": "the products' parting", "ΔH_kJ_per_mol": 201, "log10_of_the_prefactor_of_exp(−ΔH/RT)_per_s": 17.5}}}, "species": [{"species": "BiH2(SMe)", "name": "dihydrido(methanethiolato)bismuth", "formula": "CH5BiS", "spin": "singlet", "starts_relaxed": {"by the learned potential": 24, "by DFT, until clearly higher": 4}, "in_PBE0-D3(BJ)": {"bonds_to_the_centre": [{"ligand": "H", "count": 2, "distances_Å": {"Bi–H": 1.795}, "bond_order": 0.95, "relaxed_force_constant_N_per_m": 190, "ligand's_intrinsic_charge_e": -0.12}, {"ligand": "SMe", "count": 1, "distances_Å": {"Bi–S": 2.504}, "bond_order": 0.96, "relaxed_force_constant_N_per_m": 167, "ligand's_intrinsic_charge_e": -0.23}], "angles_degrees": {"H–Bi–H": [89], "H–Bi–S": [94]}, "centre's_charge_e": {"intrinsic": 0.46, "Bader": 0.94}, "dipole_moment_D": 1.37, "highest_filled_level_eV": -6.6, "orbital_gap_eV": 5.38, "zero_point_energy_kJ_per_mol": 135.1, "entropy_at_298_K_J_per_mol_K": 334, "strongest_harmonic_infrared_bands_[cm⁻¹,km/mol]": [[320, 26], [573, 41], [778, 25], [1797, 436], [3054, 20]], "atoms_Å": "Bi 0.000 0.000 0.000; H -0.836 1.582 -0.141; H 1.350 0.819 0.853; C -1.069 0.929 3.064; S -1.178 -0.614 2.123; H -1.565 0.752 4.019; H -0.030 1.202 3.246; H -1.576 1.741 2.543"}}, {"species": "BiH2", "name": "bismuth dihydride", "formula": "H2Bi", "spin": "doublet", "⟨S²⟩_in_ωB97M-V": 0.753, "starts_relaxed": {"by the learned potential": 8, "by DFT, until clearly higher": 3}, "in_PBE0-D3(BJ)": {"bonds_to_the_centre": [{"ligand": "H", "count": 2, "distances_Å": {"Bi–H": 1.788}, "bond_order": 0.99, "relaxed_force_constant_N_per_m": 197, "ligand's_intrinsic_charge_e": -0.09}], "angles_degrees": {"H–Bi–H": [90]}, "centre's_charge_e": {"intrinsic": 0.19, "Bader": 0.57}, "centre's_intrinsic_spin_population": 1.06, "dipole_moment_D": 0.89, "highest_filled_level_eV": -6.08, "orbital_gap_eV": 3.09, "zero_point_energy_kJ_per_mol": 26.5, "entropy_at_298_K_J_per_mol_K": 243, "strongest_harmonic_infrared_bands_[cm⁻¹,km/mol]": [[773, 23], [1827, 461]], "atoms_Å": "Bi 0.000 0.000 0.000; H -1.733 -0.134 -0.418; H 0.311 -1.560 -0.816"}}, {"species": "SMe", "name": "methanethiyl radical", "formula": "CH3S", "smiles": "C[S]", "spin": "doublet", "⟨S²⟩_in_ωB97M-V": 0.753}], "run_times": ["search over shapes, conformers and spins, with the learned potential OrbMol-v2, 3 runs (3 to 8 atoms): 11 to 29 s each on 4 vCPUs (AMD EPYC, Intel Xeon).", "PBE0-D3(BJ) relaxations and vibrations, in the DFT code, 3 runs (3 to 8 atoms): 32 to 293 s each on 4 vCPUs (AMD EPYC).", "single points in four functionals, with PBE0's charges and bond orders, in the DFT code, 3 runs (3 to 8 atoms): 24 to 80 s each on 4 vCPUs (AMD EPYC).", "PBE0 single points without and with spin–orbit coupling, in the DFT code, 3 runs (3 to 8 atoms): 5 to 11 s each on 4 vCPUs (AMD EPYC).", "CCSD(T) in a triple-zeta basis, and MP2 in a quadruple-zeta one, in the DFT code (8 atoms): 17 s on 16 vCPUs (AMD EPYC).", "CCSD(T) in a triple-zeta basis, and MP2 in a quadruple-zeta one, in the DFT code, 2 runs (3 to 5 atoms): 8 to 15 s each on 4 vCPUs (AMD EPYC).", "PBE0-D3(BJ) single points of the two unrelaxed fragments, in the DFT code (3 atoms): 9 s on 4 vCPUs (AMD EPYC)."]}